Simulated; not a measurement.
{"formula": "KNa5P2", "space_group": "Immm", "property": "electric field gradients and quadrupole couplings", "method": {"name": "r²SCAN+rVV10", "program": "dft", "known_error": "In our tests on 74 crystals, 83 quadrupole couplings of various elements lay typically 10% from the measured ones, and within 25% four times in five, though small ones can be far off."}, "notes": ["The gradients are for atoms at rest. Vzz is the tensor's principal value of largest size. A coupling is the size of eQVzz/h, for the isotope's tabulated quadrupole moment Q (Stone, IAEA, INDC(NDS)-0833, 2021). A site's number counts its element's sites in the structure's order."], "caution": "The crystal's structure or ground state is in some doubt; see the notes after the results.", "structure": {"cell": {"a": 4.822, "b": 8.737, "c": 10.917}, "sites": [["K", "2a", 0, 0, 0], ["Na", "2d", 0.5, 0, 0.5], ["Na", "8l", 0, 0.1762, 0.3025], ["P", "4j", 0.5, 0, 0.2489]], "relaxed_in": "r²SCAN+rVV10", "starting_structure": "a calculated one from the Alexandria database"}, "values": {"sites": {"K": {"Vzz_1e21_V_per_m2": 3.34, "asymmetry": 0.01, "isotope": "39K", "quadrupole_coupling_size_MHz": 4.87, "highest_NQR_line_MHz": 2.43}, "Na1": {"Vzz_1e21_V_per_m2": -3.71, "asymmetry": 0.01, "Vzz_axis": "along c (towards a neighbouring P)", "isotope": "23Na", "quadrupole_coupling_size_MHz": 9.33, "highest_NQR_line_MHz": 4.67}, "Na2": {"Vzz_1e21_V_per_m2": 2.04, "asymmetry": 0.19, "Vzz_axis": "along c", "isotope": "23Na", "quadrupole_coupling_size_MHz": 5.13, "highest_NQR_line_MHz": 2.58}, "P": {"Vzz_1e21_V_per_m2": 2.54, "asymmetry": 0.42}}}, "ground_state": {"method": "r²SCAN+rVV10", "program": "dft", "energy_above_hull_meV_per_atom": 63, "magnetic_order": "none"}, "notes_on_the_results": {"notes": ["The remaining notes are on the crystal's structure and ground state.", "In r²SCAN+rVV10, a gap as narrow as this crystal's is often half the real one, or less."]}, "run_times": {"this_property": ["r²SCAN+rVV10 single point with electric field gradients (8 atoms, 192 k-points): 22 s on 4 vCPUs (Intel Xeon)."]}}